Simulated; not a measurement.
{"material": "amorphous SiO₂/largely crystalline HfO₂ with an oxide layer of 75% Gd and 25% B", "family": "dipole layers between amorphous silica and largely crystalline hafnia", "design": {"dopant": "B", "codopant": "Gd", "share": 75}, "added_cations_1e14_per_cm2": {"B": 1.81, "Gd": 5.44}, "method": "Learned potentials made this structure. NEP89 quenched the two films, and PET-MAD relaxed them, and then, with every mass set to 25 u, melted the middle of the stack at 5000 K, held it at 3200 K for 4.5 ps, cooled it to 1400 K in 9 ps and then to 100 K, and relaxed it. r²SCAN in VASP at 420 eV (PAW, Γ point, dipole correction) then relaxed it for up to 12 steps, towards 0.12 eV/Å. Atoms tagged 0 stayed where the potentials put them, and those tagged 2 moved as one body. A threshold shift is the vacuum step of a blank, which is the same stack with a layer of HfO₂, less this stack's. The learned potential is poor for open 4f shells, so it melted Y in place of Gd, and only the DFT relaxation tells the two apart. There Gd is trivalent, with its 4f electrons held in the core, so their levels are left out of the gap. Our DFT code has no PAW file of Eu, Gd or Yb with 4f in the core, so VASP calculated these cells. The undoped ones are our DFT code's.", "check_against_measurements": "This method missed its check: for six elements, differences between mean shifts were 0.32 V off, where 0.25 was allowed and predicting no change gives 0.44. That supports a large change's direction, and not its size. The other quantities are unchecked. No measured shift was compared for B. Measured with Gd alone, in other stacks: about −0.35 V from a cap of unknown dose, though +0.11 V without the gate's silicon overlayer (Caraveo-Frescas et al., Applied Physics Letters, 2012).", "limits": "There is no silicon channel, gate metal or fixed charge, and the layer was put at the interface by hand. The potentials have no explicit long-range electrostatics. PET-MAD's energies favour large dipoles more than r²SCAN's do, so it probably exaggerates differences between layers. The slab's free faces can set its gap. The melt's height is fixed by an assumed volume for each oxide, which the added thickness mostly repeats.", "note": "This is one small glass. Its step scatters from glass to glass by 0.6 to 1.2 V, depending on the layer, so only the mean of many is a prediction. A state's shares are of its weight inside VASP's PAW spheres, and another division would give other shares.", "zero_of_the_shifts": "The blank only adds HfO₂ to HfO₂, which should shift nothing, yet its vacuum step lies 0.26 ± 0.05 V from that of the stack with no layer, for an unknown cause. So the zero of these shifts is unsure by about that much, and those from the blank were mostly more negative than the measured ones.", "threshold_shift_of_all_cells_V": {"mean": -0.361, "standard_error": 0.087, "cells": 128, "mean_from_the_stack_with_no_layer": -0.096}, "r2SCAN": {"vacuum_step_hafnia_less_silica_eV": -1.567, "slab_gap_eV": 3.234, "highest_filled_state_shares": {"Si": 0.0, "O": 0.94, "Hf": 0.06, "B": 0.0, "Gd": 0.0}, "lowest_empty_state_shares": {"Si": 0.0, "O": 0.13, "Hf": 0.87, "B": 0.0, "Gd": 0.0}, "threshold_shift_V": 0.407, "largest_force_left_eV_per_angstrom": 1.417, "dopants": {"B": {"effective_coordination_number": 2.94, "oxygen_bond_angstrom": 1.37, "share_of_its_oxygens_on_Si": 0.17, "share_of_its_oxygens_on_Hf": 0.5}, "Gd": {"effective_coordination_number": 5.71, "oxygen_bond_angstrom": 2.326, "share_of_its_oxygens_on_Si": 0.48, "share_of_its_oxygens_on_Hf": 0.52}}, "Si_O_Si_bridges": 41, "oxygens_on_one_Si": 14, "O_O_bonds": 0}, "structure_from_the_learned_potentials": {"cell_angstrom": [10.5, 10.5, 30.0], "elements": "Si Si O O Si O Si O Si Si O O O O O O Si O O Si O O Si O O O O O Si O O O O Si O O Si Si O O Si O Si Si O O Si Si O O O O O O Si O O O O O O O Si O O Si O Si Si O O Si O O O O O O Hf O Hf O O O Hf O O O O O O O Hf O O Hf O O O Hf O Hf Hf Hf Hf O Hf O Hf Hf O Hf O O O O O Hf O O Hf Hf O O Hf Hf O O O O O O O O O Hf Hf O O O Hf O Hf Hf O O O B O Gd O O Gd O Gd Gd O O B O O Gd Gd O", "tags": "01010000111000011101111001001111111001100001110001010110001110011110111022211112211121111122122211112122122121122121211221212111121112221121111211111111111111111111", "positions_angstrom": [[4.026, 0.804, 6.459], [8.059, 2.575, 12.605], [7.85, 9.579, 5.613], [0.968, 2.562, 14.542], [6.425, 9.243, 6.371], [7.815, 1.216, 8.827], [9.622, 6.257, 6.288], [5.628, 2.714, 9.106], [3.884, 6.195, 13.086], [2.549, 2.719, 11.104], [0.518, 5.716, 11.981], [0.784, 2.546, 5.768], [5.471, 4.987, 5.819], [0.204, 5.222, 5.588], [9.85, 6.064, 7.907], [6.46, 7.646, 10.229], [6.672, 1.774, 9.926], [1.913, 9.835, 9.755], [6.724, 6.075, 7.88], [6.736, 6.168, 9.538], [10.205, 4.341, 9.882], [3.52, 3.843, 10.477], [10.474, 4.257, 11.463], [9.876, 7.841, 5.941], [8.093, 5.905, 5.779], [3.76, 9.696, 11.671], [2.8, 4.302, 5.707], [1.184, 4.244, 7.781], [6.188, 7.755, 16.357], [5.662, 0.776, 10.734], [1.462, 6.273, 9.597], [2.249, 1.83, 9.793], [4.956, 0.806, 13.485], [4.687, 4.022, 9.39], [5.478, 5.265, 9.998], [3.598, 0.368, 7.992], [8.024, 10.09, 8.736], [1.656, 6.619, 11.183], [5.45, 5.782, 13.033], [4.524, 2.376, 6.303], [1.084, 0.961, 6.071], [5.212, 10.276, 5.987], [9.383, 9.387, 6.183], [7.319, 8.577, 11.26], [9.217, 3.826, 12.41], [3.297, 2.262, 12.444], [1.238, 4.073, 6.169], [2.177, 0.593, 8.781], [4.113, 4.438, 7.96], [2.45, 9.445, 15.691], [6.049, 7.687, 5.972], [3.166, 6.284, 11.635], [2.629, 0.649, 5.59], [8.176, 9.551, 10.261], [5.126, 10.498, 12.088], [6.734, 9.429, 7.973], [9.28, 9.691, 7.788], [1.032, 0.646, 7.659], [7.531, 2.52, 11.062], [1.132, 3.194, 11.689], [1.429, 8.151, 11.558], [10.432, 10.447, 5.49], [4.257, 4.004, 6.402], [6.344, 9.406, 12.291], [6.98, 3.479, 13.434], [2.141, 9.6, 11.352], [7.934, 5.631, 10.462], [0.467, 5.274, 8.801], [3.341, 8.093, 15.363], [7.551, 7.707, 15.475], [1.436, 0.082, 12.393], [6.55, 6.152, 6.286], [5.556, 9.775, 23.698], [8.022, 8.356, 22.356], [3.006, 9.899, 23.812], [9.304, 6.132, 20.098], [3.923, 1.867, 18.623], [0.218, 1.102, 21.76], [3.832, 3.458, 17.458], [0.029, 9.926, 23.855], [9.858, 1.352, 23.502], [0.179, 6.117, 17.884], [0.256, 8.137, 21.734], [6.735, 6.658, 20.147], [9.625, 4.689, 23.369], [2.668, 6.797, 16.108], [1.232, 0.557, 17.822], [8.749, 10.216, 16.382], [5.69, 6.198, 16.455], [0.315, 4.706, 21.703], [3.118, 6.556, 23.739], [8.046, 4.504, 22.185], [8.127, 9.984, 18.31], [0.621, 3.015, 23.648], [8.491, 6.382, 23.829], [6.778, 9.96, 22.128], [9.964, 5.37, 15.149], [5.872, 3.83, 16.716], [5.546, 4.973, 21.786], [2.531, 6.368, 18.07], [5.586, 1.3, 21.893], [5.498, 8.262, 19.586], [4.261, 8.238, 23.25], [1.951, 3.011, 22.122], [0.276, 1.032, 19.592], [2.774, 8.265, 21.836], [1.662, 9.962, 22.205], [0.218, 0.44, 14.993], [4.313, 1.052, 23.502], [5.614, 1.345, 19.57], [1.551, 6.418, 19.984], [9.683, 8.031, 23.407], [0.431, 6.442, 23.71], [5.45, 8.331, 21.607], [2.851, 4.803, 21.895], [1.735, 10.099, 20.153], [5.838, 1.742, 24.51], [7.596, 4.877, 19.691], [9.082, 1.278, 18.639], [8.708, 2.962, 24.21], [6.987, 6.33, 22.312], [0.327, 4.668, 19.515], [8.097, 0.872, 22.781], [4.463, 10.083, 19.64], [4.38, 4.939, 23.404], [0.27, 9.563, 16.537], [8.453, 1.156, 13.223], [1.372, 8.433, 18.072], [3.792, 7.945, 18.593], [3.537, 3.016, 23.573], [9.661, 9.682, 19.769], [6.557, 8.455, 17.813], [3.197, 4.948, 13.887], [5.609, 6.768, 23.686], [2.791, 1.147, 21.981], [1.744, 6.466, 22.141], [9.3, 6.694, 16.336], [6.876, 9.984, 20.077], [6.069, 4.295, 24.19], [10.199, 8.162, 15.254], [2.81, 9.873, 18.53], [6.621, 0.945, 17.905], [10.381, 7.778, 19.491], [6.898, 2.809, 23.271], [3.526, 7.623, 13.826], [4.864, 8.521, 15.84], [1.928, 4.312, 17.488], [6.334, 5.099, 16.916], [3.528, 2.805, 15.572], [1.475, 4.552, 15.234], [4.091, 5.199, 18.434], [8.243, 7.872, 12.409], [7.99, 2.653, 17.328], [9.487, 2.403, 15.862], [2.428, 0.885, 14.072], [4.78, 3.25, 13.793], [6.586, 3.155, 19.569], [1.216, 2.858, 20.05], [10.465, 1.842, 15.145], [7.574, 5.256, 17.566], [9.29, 8.264, 17.814], [8.648, 9.664, 14.137], [7.601, 5.661, 12.553], [9.176, 3.79, 18.987]]}, "structure_after_r2SCAN": {"cell_angstrom": [10.5, 10.5, 30.0], "elements": "Si Si O O Si O Si O Si Si O O O O O O Si O O Si O O Si O O O O O Si O O O O Si O O Si Si O O Si O Si Si O O Si Si O O O O O O Si O O O O O O O Si O O Si O Si Si O O Si O O O O O O Hf O Hf O O O Hf O O O O O O O Hf O O Hf O O O Hf O Hf Hf Hf Hf O Hf O Hf Hf O Hf O O O O O Hf O O Hf Hf O O Hf Hf O O O O O O O O O Hf Hf O O O Hf O Hf Hf O O O B O Gd O O Gd O Gd Gd O O B O O Gd Gd O", "tags": "01010000111000011101111001001111111001100001110001010110001110011110111022211112211121111122122211112122122121122121211221212111121112221121111211111111111111111111", "positions_angstrom": [[4.026, 0.804, 6.459], [8.213, 2.497, 12.563], [7.85, 9.579, 5.613], [1.285, 2.197, 14.043], [6.425, 9.243, 6.371], [7.815, 1.216, 8.827], [9.622, 6.257, 6.288], [5.628, 2.714, 9.106], [4.079, 5.963, 12.815], [2.629, 2.686, 11.058], [0.581, 5.688, 11.902], [0.784, 2.546, 5.768], [5.471, 4.987, 5.819], [0.204, 5.222, 5.588], [9.85, 6.064, 7.907], [6.522, 7.637, 10.105], [6.636, 1.735, 9.902], [1.944, 9.838, 9.773], [6.724, 6.075, 7.88], [6.813, 6.133, 9.534], [10.26, 4.283, 9.84], [3.593, 3.799, 10.451], [10.573, 4.219, 11.399], [9.876, 7.841, 5.941], [8.093, 5.905, 5.779], [3.625, 9.827, 11.859], [2.8, 4.302, 5.707], [1.184, 4.244, 7.781], [6.592, 7.092, 15.873], [5.616, 0.642, 10.575], [1.491, 6.283, 9.513], [2.195, 1.834, 9.774], [5.216, 0.785, 13.348], [4.738, 4.045, 9.366], [5.547, 5.246, 9.992], [3.598, 0.368, 7.992], [8.024, 10.09, 8.736], [1.748, 6.523, 11.095], [5.645, 5.563, 12.798], [4.524, 2.376, 6.303], [1.084, 0.961, 6.071], [5.212, 10.276, 5.987], [9.383, 9.387, 6.183], [7.35, 8.52, 11.18], [9.285, 3.713, 12.197], [3.414, 2.031, 12.268], [1.238, 4.073, 6.169], [2.177, 0.593, 8.781], [4.113, 4.438, 7.96], [2.986, 9.037, 15.657], [6.049, 7.687, 5.972], [3.26, 6.153, 11.426], [2.629, 0.649, 5.59], [8.202, 9.588, 10.268], [5.182, 10.425, 11.976], [6.734, 9.429, 7.973], [9.28, 9.691, 7.788], [1.032, 0.646, 7.659], [7.309, 2.437, 11.192], [1.286, 3.256, 11.694], [1.5, 8.03, 11.528], [10.432, 10.447, 5.49], [4.257, 4.004, 6.402], [6.235, 9.222, 12.124], [7.334, 3.324, 13.666], [2.06, 9.526, 11.34], [8.006, 5.63, 10.485], [0.467, 5.274, 8.801], [3.756, 7.676, 15.11], [7.921, 6.798, 14.968], [1.171, -0.196, 12.44], [6.55, 6.152, 6.286], [5.981, 9.171, 23.133], [8.446, 7.752, 21.791], [3.431, 9.294, 23.246], [9.659, 5.565, 19.493], [4.276, 1.143, 18.087], [0.644, 0.494, 21.233], [4.077, 2.859, 17.129], [0.454, 9.322, 23.29], [10.282, 0.748, 22.937], [0.531, 5.568, 17.27], [0.67, 7.533, 21.177], [7.126, 6.056, 19.631], [10.049, 4.085, 22.804], [3.067, 6.346, 15.753], [1.638, 0.034, 17.406], [9.133, 9.712, 15.789], [5.932, 5.606, 16.04], [0.716, 4.141, 21.15], [3.542, 5.952, 23.174], [8.47, 3.9, 21.62], [8.492, 9.447, 17.73], [1.046, 2.411, 23.083], [8.915, 5.777, 23.264], [7.202, 9.356, 21.564], [10.239, 4.981, 14.483], [5.972, 3.218, 16.15], [5.985, 4.335, 21.219], [2.966, 5.836, 17.68], [6.01, 0.695, 21.328], [5.942, 7.664, 19.057], [4.686, 7.634, 22.685], [2.375, 2.407, 21.558], [0.631, 0.446, 19.111], [3.198, 7.661, 21.271], [2.087, 9.357, 21.64], [0.762, 0.138, 14.918], [4.737, 0.448, 22.937], [5.984, 0.692, 19.041], [1.893, 5.829, 19.457], [10.108, 7.427, 22.842], [0.855, 5.837, 23.146], [5.876, 7.739, 21.066], [3.276, 4.199, 21.33], [2.132, 9.54, 19.646], [6.263, 1.138, 23.945], [7.934, 4.246, 19.196], [9.435, 0.693, 18.121], [9.133, 2.357, 23.646], [7.412, 5.726, 21.747], [0.698, 4.068, 18.913], [8.521, 0.267, 22.216], [4.881, 9.454, 19.151], [4.805, 4.335, 22.839], [0.676, 9.057, 16.259], [8.848, 1.098, 13.002], [1.755, 7.877, 17.688], [4.219, 7.367, 18.114], [3.962, 2.412, 23.008], [10.031, 9.103, 19.236], [7.045, 7.788, 17.302], [3.402, 4.702, 13.6], [6.034, 6.164, 23.121], [3.216, 0.543, 21.416], [2.169, 5.861, 21.576], [9.794, 6.306, 15.736], [7.289, 9.374, 19.522], [6.494, 3.69, 23.625], [10.803, 7.768, 14.78], [3.253, 9.336, 18.015], [6.958, 0.314, 17.36], [10.733, 7.201, 18.985], [7.323, 2.205, 22.706], [3.721, 7.418, 13.515], [5.335, 7.983, 15.408], [2.217, 3.764, 17.304], [6.493, 4.451, 16.467], [3.617, 2.411, 15.257], [1.728, 4.104, 14.94], [4.476, 4.602, 18.02], [8.399, 7.89, 12.251], [8.282, 2.099, 16.823], [10.112, 2.161, 15.728], [2.847, 0.568, 13.856], [5.067, 3.082, 13.63], [6.906, 2.517, 19.018], [1.565, 2.266, 19.558], [10.959, 1.54, 14.92], [7.697, 4.487, 17.161], [9.726, 7.791, 17.257], [9.778, 9.648, 13.422], [7.869, 5.639, 12.68], [9.512, 3.196, 18.523]]}, "run_times": ["melt and quench of 2 cells with the learned potential PET-MAD, 64 runs (164 atoms): 2,567 to 9,556 s each on 4 vCPUs (AMD EPYC, Intel Xeon).", "r²SCAN relaxation in VASP, 128 runs (164 atoms): 756 to 5,720 s each on 16 vCPUs (AMD EPYC, Intel Xeon).", "HSE06 single point in VASP, 4 runs (164 atoms): 1,456 to 2,248 s each on 16 vCPUs (AMD EPYC, Intel Xeon)."]}